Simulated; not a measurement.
{"formula": "Nd2Zr2O7", "space_group": "Fd-3m", "property": "the electronic and static permittivities, Born charges and optical vibrations at Γ", "method": {"name": "the dielectric response, starting from the crystal as relaxed in r²SCAN", "program": "our DFT code", "run_in": "r²SCAN", "as_run": ["Our DFT code calculated the response to a field and the vibrations at Γ by perturbation theory in r²SCAN, for the relaxed crystal."], "by_quantity": ["birefringence: r²SCAN, of the electrons alone, at long wavelengths; in size", "refractive index: r²SCAN, of the electrons alone, at long wavelengths"], "in_general": "Perturbation theory gives the electronic permittivity and, except in most magnets, the Born charges. Where it can't take the ground state's functional, another stands in. Harmonic vibrations give the ions' part. Against measurements, r²SCAN's electronic permittivity was typically 5% off (HSE06's 2%), at worst 31% high or 66% low, and the top frequency 3%. Across 120 crystals, r²SCAN's static permittivity was typically 4% off below 20, and 21% above. Our DFT code gives the electrons' response and force constants. A repeat uses VASP. Our own scripts take slopes where runs give only forces or Berry phases, impose symmetry and sum rules, find the modes, and apply Gonze and Lee's formulas.", "caveats": ["Our PAW files hold the 4f electrons of Nd in the core, as those of a trivalent ion, so its 4f moments and levels are left out unless a method treats that shell by name."]}, "notes": ["Our DFT code calculated the response to a field and the vibrations at Γ by perturbation theory in r²SCAN, for the relaxed crystal."], "values": {"electronic_permittivity": 4.44, "static_permittivity": 33.4, "refractive_index": 2.108, "birefringence": 0, "lowest_optical_vibration_at_Γ_in_cm⁻¹": 45, "highest_vibration_at_Γ_without_the_longitudinal_shift_in_cm⁻¹": 752, "highest_vibration_at_Γ_with_the_longitudinal_shift_in_cm⁻¹": 752}, "structure": {"origin_choice": 2, "cell": {"a": 10.709}, "sites": [["Nd", "16c", 0, 0, 0], ["Zr", "16d", 0.5, 0.5, 0.5], ["O", "8a", 0.125, 0.125, 0.125], ["O", "48f", 0.4157, 0.125, 0.125]], "relaxed_in": "r²SCAN", "starting_structure": "a measured one from the Crystallography Open Database"}, "notes_on_the_results": {"notes": ["Electronic permittivity ε∞, with the ions held: 4.44. Well below the gap and above the vibrations, the mean gives a refractive index of 2.108.", "Born charges in e, as means over directions: Nd +4.10, Zr +5.62 (principal values +4.92, +5.97 and +5.97), O1 −2.80, O2 −2.77 (principal values −3.94, −2.45 and −1.93).", "Static permittivity, with the ions free and the cell held: 33.4. Of the 28.9 that the ions add to the mean, 8.69 comes from the vibration at 191 cm⁻¹ (kinetic energy 48% Zr and 42% O), 7.52 from that at 327 cm⁻¹ (51% Zr and 40% O) and 7.28 from that at 123 cm⁻¹ (79% Nd and 12% O). The lowest vibration that adds 0.1 or more is at 93 cm⁻¹ (44% Nd, 44% Zr and 13% O), and adds 4.46. The polar vibrations' mean frequency, weighted by what each adds and taken over inverse squares, is 149 cm⁻¹.", "Optical vibrations at Γ, without the longitudinal shift, run from 45 to 752 cm⁻¹, and number 63. The lowest one's kinetic energy is 99% Nd, and the highest one's 100% O. With the field that a long polar wave brings, the polar vibrations reach 667 cm⁻¹ at most, so the highest frequency is still the 752 of one that isn't polar."]}, "run_times": {"this_calculation": ["Our DFT code, r²SCAN DFPT Γ-point phonons, permittivity and Born charges with their ground state (22 atoms, 3×3×3 k-mesh, 4×4×4 k-mesh for the field's response in a reduced basis): 2.6 min on 16 vCPUs (AMD EPYC)."]}}